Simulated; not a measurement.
{"material": "amorphous SiO₂/largely crystalline HfO₂ with an oxide layer of 50% Sn and 50% W, at 10.9×10¹⁴ cations/cm²", "family": "thinner and thicker dipole layers between amorphous silica and largely crystalline hafnia", "design": {"dopant": "W", "codopant": "Sn", "share": 50, "cations": 12}, "added_cations_1e14_per_cm2": {"Sn": 5.44, "W": 5.44}, "method": "Learned potentials made this structure. NEP89 quenched the two films, and PET-MAD relaxed them, and then, with every mass set to 25 u, melted the middle of the stack at 5000 K, held it at 3200 K for 4.5 ps, cooled it to 1400 K in 9 ps and then to 100 K, and relaxed it. r²SCAN at 500 eV (PAW, Γ point, dipole correction) then relaxed it for up to 12 steps, towards 0.12 eV/Å. Atoms tagged 0 stayed where the potentials put them, and those tagged 2 moved as one body. The undoped stacks' and crystalline oxides' values were calculated beforehand in the DFT code, with the same PAW files. A threshold shift is the vacuum step of a blank, which is the same stack with a layer of HfO₂, less this stack's. The blank's layer has as many cations as this one. What HSE06 adds to the blank is taken from a blank with eight. No cell was tested for whether bonds still join the silica to the hafnia.", "check_against_measurements": "At this dose the method failed its check. With La, Al and Y, mean shifts from the blank were 0.37 V off, where predicting no shift gives 0.29, though the three came out in the measured order. From the stack with no layer, which wasn't the check's zero, they were 0.20 V off. The measured values were interpolated or scaled from other doses, and the other elements and quantities are unchecked at this one. No measured shift was compared for Sn. No measured shift was compared for W.", "limits": "There is no silicon channel, gate metal or fixed charge, and the layer was put at the interface by hand. The potentials have no explicit long-range electrostatics. PET-MAD's energies favour large dipoles more than r²SCAN's do, so it probably exaggerates differences between layers. The slab's free faces can set its gap. The melt's height is fixed by an assumed volume for each oxide, which the added thickness mostly repeats.", "note": "This is one small glass. Its step scatters from glass to glass by 0.6 to 1.2 V, depending on the layer, so only the mean of many is a prediction. A state's shares are as the DFT code divides it among the atoms, and another division would give other shares.", "zero_of_the_shifts": "The blank only adds HfO₂ to HfO₂, which should shift nothing, yet its vacuum step lies 0.41 ± 0.05 V from that of the stack with no layer, for an unknown cause. So the zero of these shifts is unsure by about that much, and those from the blank were mostly more negative than the measured ones.", "threshold_shift_of_all_cells_V": {"mean": -0.424, "standard_error": 0.084, "cells": 115, "mean_from_the_stack_with_no_layer": -0.031}, "r2SCAN": {"vacuum_step_hafnia_less_silica_eV": -1.346, "slab_gap_eV": 3.022, "highest_filled_state_shares": {"O": 0.94, "Si": 0.0, "Hf": 0.03, "W": 0.02, "Sn": 0.01}, "lowest_empty_state_shares": {"O": 0.51, "Si": 0.01, "Hf": 0.03, "W": 0.18, "Sn": 0.27}, "threshold_shift_V": -0.699, "largest_force_left_eV_per_angstrom": 0.31, "dopants": {"Sn": {"effective_coordination_number": 5.01, "oxygen_bond_angstrom": 2.028, "share_of_its_oxygens_on_Si": 0.14, "share_of_its_oxygens_on_Hf": 0.5}, "W": {"effective_coordination_number": 4.72, "oxygen_bond_angstrom": 1.849, "share_of_its_oxygens_on_Si": 0.17, "share_of_its_oxygens_on_Hf": 0.47}}, "Si_O_Si_bridges": 43, "oxygens_on_one_Si": 10, "O_O_bonds": 0}, "structure_from_the_learned_potentials": {"cell_angstrom": [10.5, 10.5, 32.0], "elements": "O O O O Si O O Si O O O Si O O Si O O Si O O O O O O O O O O Si O Si O Si O O Si O Si O O O O Si O Si O O Si O O Si Si Si O O Si O O O O O Si Si O Si Si O Si Si Si O O O O O O O O O O Hf Hf Hf Hf Hf O Hf O O Hf Hf O O O O O O O O Hf O O O Hf Hf O Hf O O Hf Hf O Hf O O Hf O O O O O O Hf O O Hf Hf Hf O O Hf Hf Hf O Hf O O O O O O O O O O W O W O O O O O O O W O O Sn W O W O Sn O O O O O O Sn O O Sn Sn Sn O O O O W O O O O O", "tags": "010000101011000010001100101101100111011101101010101010001111111000110110212121212221211122121222221122121221111222212111122112112111222211111221111111111111111111111111111111111111111111", "positions_angstrom": [[1.927, 1.31, 7.798], [7.538, 8.694, 12.314], [3.949, 4.829, 6.027], [0.362, 1.265, 5.677], [1.901, 1.433, 6.165], [4.692, 8.739, 5.543], [6.564, 6.303, 12.529], [2.369, 4.428, 6.157], [8.91, 0.259, 12.942], [0.579, 6.617, 7.601], [0.782, 5.764, 11.996], [5.41, 5.422, 11.861], [9.398, 4.539, 7.378], [5.057, 4.369, 8.228], [8.849, 8.543, 6.223], [2.846, 0.21, 5.651], [0.501, 9.262, 12.26], [0.757, 1.27, 8.914], [10.086, 7.746, 5.501], [2.122, 8.178, 6.022], [0.991, 8.57, 15.166], [10.108, 1.954, 18.019], [7.41, 8.107, 5.59], [7.438, 3.297, 8.603], [5.444, 2.413, 9.93], [5.612, 6.641, 6.836], [4.706, 7.879, 9.607], [2.846, 8.921, 11.16], [5.364, 5.053, 6.797], [0.388, 3.172, 12.448], [4.11, 2.798, 12.696], [6.166, 9.104, 7.661], [8.04, 3.655, 7.126], [2.863, 3.246, 11.767], [0.092, 5.127, 9.689], [9.012, 8.164, 9.479], [9.86, 1.13, 8.11], [1.159, 8.762, 16.758], [4.742, 1.41, 12.139], [0.908, 2.476, 9.975], [2.357, 2.89, 5.603], [8.751, 9.635, 10.187], [7.816, 7.124, 11.964], [6.804, 4.389, 6.316], [1.468, 2.457, 11.509], [1.598, 4.3, 7.612], [1.74, 2.607, 16.172], [5.981, 8.136, 6.353], [7.059, 0.711, 11.325], [1.528, 5.65, 5.402], [5.592, 1.082, 10.798], [9.491, 1.085, 6.523], [6.055, 3.759, 9.335], [8.904, 10.156, 6.071], [3.611, 9.394, 7.849], [0.962, 7.053, 6.083], [5.041, 4.112, 12.76], [10.464, 7.694, 10.045], [8.005, 7.137, 10.305], [1.002, 10.364, 9.749], [6.082, 4.872, 10.487], [8.128, 10.049, 11.647], [3.506, 7.501, 10.642], [8.875, 8.168, 7.797], [4.966, 9.235, 8.74], [0.256, 5.11, 8.116], [2.292, 6.654, 9.987], [0.788, 6.365, 10.503], [3.306, 9.262, 6.249], [1.553, 9.935, 11.228], [5.112, 10.41, 9.813], [8.444, 2.309, 6.303], [2.528, 6.672, 26.536], [8.806, 9.323, 15.141], [2.524, 1.422, 26.539], [4.549, 8.705, 21.554], [6.026, 9.112, 26.594], [9.384, 0.048, 22.814], [4.273, 1.462, 24.584], [2.317, 2.693, 22.287], [9.527, 5.3, 25.064], [4.276, 2.715, 26.169], [0.778, 7.964, 26.166], [8.396, 1.267, 18.964], [7.775, 7.964, 26.166], [1.83, 0.478, 14.503], [1.033, 6.513, 22.297], [9.976, 7.622, 21.61], [7.776, 1.464, 24.584], [0.777, 2.714, 26.167], [0.709, 1.411, 22.479], [2.527, 9.112, 26.598], [8.301, 2.753, 20.36], [0.778, 4.186, 24.778], [0.772, 1.463, 24.582], [2.527, 3.863, 26.596], [9.525, 6.668, 26.536], [7.774, 6.714, 24.582], [6.157, 2.82, 21.881], [5.714, 0.637, 17.297], [6.025, 6.671, 26.536], [9.527, 3.86, 26.59], [6.505, 2.093, 18.653], [2.529, 0.05, 25.07], [9.198, 9.368, 21.119], [6.026, 1.422, 26.539], [6.026, 5.301, 25.065], [0.91, 10.333, 21.184], [9.608, 5.492, 22.95], [7.792, 6.536, 22.431], [4.378, 1.934, 22.471], [7.776, 9.437, 24.778], [6.026, 0.051, 25.069], [9.527, 9.108, 26.59], [6.027, 3.862, 26.593], [7.634, 1.477, 22.376], [4.274, 6.712, 24.579], [5.957, 0.537, 23.006], [2.524, 0.274, 22.996], [0.82, 4.808, 21.058], [9.453, 2.594, 22.769], [4.276, 4.185, 24.779], [4.276, 7.963, 26.166], [7.675, 0.285, 20.726], [2.3, 8.189, 22.502], [7.777, 2.715, 26.167], [6.051, 8.428, 19.875], [6.365, 3.758, 19.934], [4.276, 9.435, 24.78], [2.678, 5.52, 23.02], [1.059, 0.539, 19.042], [4.191, 6.769, 22.336], [9.528, 0.05, 25.067], [0.78, 9.437, 24.78], [2.527, 5.3, 25.066], [7.776, 4.187, 24.777], [4.833, 7.442, 18.228], [0.479, 2.37, 20.602], [2.485, 1.977, 19.265], [7.788, 8.282, 18.945], [10.248, 4.754, 17.381], [9.527, 1.418, 26.539], [0.775, 6.711, 24.582], [10.298, 8.289, 17.5], [1.851, 0.916, 11.878], [8.511, 5.063, 17.107], [7.877, 0.266, 17.238], [2.245, 3.395, 20.345], [2.372, 4.593, 19.006], [4.079, 1.804, 16.983], [6.206, 1.164, 15.289], [8.439, 3.997, 12.506], [9.802, 1.352, 15.049], [5.41, 6.506, 20.591], [10.209, 4.436, 14.717], [2.912, 9.648, 21.396], [4.438, 7.239, 15.268], [3.722, 2.386, 14.255], [0.106, 9.934, 14.072], [4.386, 8.342, 16.544], [9.07, 6.51, 12.801], [2.949, 1.402, 15.585], [8.106, 6.677, 16.42], [8.342, 8.652, 17.058], [5.372, 9.981, 18.871], [5.137, 4.531, 18.623], [5.975, 5.84, 22.99], [2.824, 6.56, 20.742], [3.926, 10.088, 15.99], [6.18, 8.972, 16.552], [7.955, 0.619, 14.861], [7.717, 4.858, 18.643], [3.982, 0.642, 21.064], [9.534, 4.0, 21.374], [10.275, 2.91, 16.217], [3.936, 5.934, 19.215], [1.425, 10.36, 17.202], [9.721, 10.242, 19.356], [7.825, 5.069, 21.102], [4.159, 6.447, 11.69], [9.904, 4.753, 12.959], [7.407, 8.287, 21.572], [8.163, 3.546, 16.2], [4.029, 3.541, 20.859], [2.496, 9.485, 19.664], [2.565, 8.01, 17.159]]}, "structure_after_r2SCAN": {"cell_angstrom": [10.5, 10.5, 32.0], "elements": "O O O O Si O O Si O O O Si O O Si O O Si O O O O O O O O O O Si O Si O Si O O Si O Si O O O O Si O Si O O Si O O Si Si Si O O Si O O O O O Si Si O Si Si O Si Si Si O O O O O O O O O O Hf Hf Hf Hf Hf O Hf O O Hf Hf O O O O O O O O Hf O O O Hf Hf O Hf O O Hf Hf O Hf O O Hf O O O O O O Hf O O Hf Hf Hf O O Hf Hf Hf O Hf O O O O O O O O O O W O W O O O O O O O W O O Sn W O W O Sn O O O O O O Sn O O Sn Sn Sn O O O O W O O O O O", "tags": "010000101011000010001100101101100111011101101010101010001111111000110110212121212221211122121222221122121221111222212111122112112111222211111221111111111111111111111111111111111111111111", "positions_angstrom": [[1.927, 1.31, 7.798], [7.563, 8.818, 12.276], [3.949, 4.829, 6.027], [0.362, 1.265, 5.677], [1.901, 1.433, 6.165], [4.692, 8.739, 5.543], [6.58, 6.393, 12.473], [2.369, 4.428, 6.157], [8.984, 0.415, 12.799], [0.579, 6.617, 7.601], [0.892, 5.997, 11.923], [5.439, 5.459, 11.833], [9.398, 4.539, 7.378], [5.057, 4.369, 8.228], [8.849, 8.543, 6.223], [2.846, 0.21, 5.651], [0.558, 9.234, 12.166], [0.757, 1.27, 8.914], [10.086, 7.746, 5.501], [2.122, 8.178, 6.022], [0.972, 8.771, 15.158], [9.892, 2.552, 17.774], [7.41, 8.107, 5.59], [7.438, 3.297, 8.603], [5.411, 2.439, 9.904], [5.612, 6.641, 6.836], [4.773, 7.886, 9.616], [2.912, 8.965, 11.143], [5.364, 5.053, 6.797], [0.543, 3.383, 12.416], [4.097, 2.855, 12.611], [6.166, 9.104, 7.661], [8.04, 3.655, 7.126], [2.951, 3.268, 11.535], [0.135, 5.188, 9.696], [9.011, 8.232, 9.444], [9.86, 1.13, 8.11], [1.194, 9.191, 16.701], [4.757, 1.444, 12.137], [0.841, 2.489, 9.961], [2.357, 2.89, 5.603], [8.769, 9.714, 10.128], [7.814, 7.243, 11.901], [6.804, 4.389, 6.316], [1.508, 2.529, 11.449], [1.598, 4.3, 7.612], [1.492, 3.048, 15.98], [5.981, 8.136, 6.353], [7.065, 0.804, 11.267], [1.528, 5.65, 5.402], [5.572, 1.118, 10.774], [9.491, 1.085, 6.523], [6.06, 3.772, 9.329], [8.904, 10.156, 6.071], [3.611, 9.394, 7.849], [0.962, 7.053, 6.083], [5.055, 4.154, 12.736], [10.472, 7.771, 9.964], [7.975, 7.238, 10.252], [1.043, 10.367, 9.717], [6.12, 4.894, 10.474], [8.148, 10.159, 11.568], [3.548, 7.534, 10.619], [8.875, 8.168, 7.797], [4.966, 9.235, 8.74], [0.256, 5.11, 8.116], [2.347, 6.757, 9.863], [0.849, 6.487, 10.396], [3.306, 9.262, 6.249], [1.616, 9.975, 11.186], [5.109, 10.424, 9.805], [8.444, 2.309, 6.303], [2.24, 7.46, 26.236], [8.86, 9.906, 15.137], [2.236, 2.211, 26.239], [4.32, 9.42, 21.215], [5.738, 9.9, 26.294], [9.104, 0.812, 22.44], [3.985, 2.25, 24.284], [2.009, 3.464, 21.987], [9.238, 6.089, 24.764], [3.988, 3.504, 25.869], [0.489, 8.752, 25.866], [8.134, 1.999, 18.744], [7.487, 8.753, 25.866], [1.348, 0.857, 14.375], [0.759, 7.291, 21.976], [9.695, 8.417, 21.36], [7.487, 2.253, 24.284], [0.488, 3.502, 25.867], [0.398, 2.206, 22.184], [2.238, 9.901, 26.298], [7.971, 3.491, 20.093], [0.49, 4.974, 24.478], [0.484, 2.252, 24.282], [2.238, 4.652, 26.296], [9.237, 7.457, 26.236], [7.485, 7.502, 24.282], [5.837, 3.581, 21.573], [5.529, 1.316, 17.001], [5.736, 7.459, 26.236], [9.238, 4.648, 26.29], [6.253, 2.787, 18.294], [2.24, 0.839, 24.77], [8.745, 10.026, 20.788], [5.738, 2.21, 26.239], [5.738, 6.089, 24.765], [0.817, 11.238, 20.832], [9.327, 6.246, 22.644], [7.49, 7.244, 22.167], [4.066, 2.688, 22.163], [7.488, 10.226, 24.478], [5.738, 0.839, 24.769], [9.238, 9.897, 26.29], [5.738, 4.651, 26.293], [7.336, 2.247, 22.073], [3.986, 7.5, 24.279], [5.665, 1.315, 22.709], [2.283, 1.054, 22.698], [0.513, 5.615, 20.741], [9.133, 3.382, 22.505], [3.988, 4.974, 24.479], [3.988, 8.751, 25.866], [7.314, 1.032, 20.421], [2.062, 8.959, 22.199], [7.488, 3.504, 25.867], [5.741, 9.072, 19.624], [5.996, 4.512, 19.622], [3.988, 10.224, 24.48], [2.378, 6.289, 22.716], [0.837, 1.14, 18.727], [3.904, 7.495, 22.021], [9.24, 0.839, 24.767], [0.492, 10.225, 24.48], [2.238, 6.088, 24.766], [7.487, 4.975, 24.477], [4.882, 8.011, 17.964], [0.111, 3.24, 20.367], [2.081, 2.698, 19.028], [7.679, 9.052, 18.924], [9.976, 5.33, 17.292], [9.238, 2.207, 26.239], [0.487, 7.5, 24.282], [10.311, 8.998, 17.54], [1.855, 0.971, 11.832], [8.28, 5.777, 16.902], [7.729, 0.875, 17.042], [1.904, 4.181, 20.051], [2.054, 5.326, 18.668], [3.759, 2.189, 16.786], [6.095, 1.588, 14.99], [8.564, 4.185, 12.354], [9.455, 2.244, 14.774], [5.089, 7.146, 20.294], [10.296, 4.973, 14.598], [2.666, 10.42, 21.109], [4.407, 7.694, 15.069], [3.444, 2.505, 14.079], [0.029, 9.936, 13.897], [4.424, 8.879, 16.277], [9.133, 6.704, 12.666], [2.553, 1.693, 15.471], [8.08, 7.463, 16.297], [8.329, 9.351, 17.048], [5.138, 10.557, 18.462], [4.758, 5.241, 18.313], [5.68, 6.567, 22.696], [2.53, 7.291, 20.427], [3.712, 10.461, 15.619], [6.159, 9.507, 16.252], [7.911, 1.124, 14.67], [7.355, 5.56, 18.368], [3.746, 1.383, 20.726], [9.234, 4.759, 21.077], [10.063, 3.577, 16.054], [3.573, 6.713, 18.825], [1.461, 10.876, 16.911], [9.477, 10.99, 19.163], [7.526, 5.812, 20.803], [4.159, 6.452, 11.661], [10.013, 4.967, 12.814], [7.035, 8.99, 21.362], [7.872, 4.421, 15.852], [3.703, 4.272, 20.543], [2.25, 10.113, 19.39], [2.579, 8.414, 17.166]]}, "run_times": ["melt and quench of 2 cells with the learned potential PET-MAD, 64 runs (186 atoms): 2,515 to 9,291 s each on 4 vCPUs (AMD EPYC, Intel Xeon).", "r²SCAN relaxation, 127 runs (186 atoms): 167 to 864 s each on 16 vCPUs (AMD EPYC, Intel Xeon).", "HSE06 single point, 4 runs (186 atoms): 613 to 890 s each on 16 vCPUs (AMD EPYC)."]}